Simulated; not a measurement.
{"formula": "Ag2Al2TeSe3", "space_group": "C2", "property": "Bader charges", "method": {"name": "r²SCAN+rVV10, with Bader's analysis of the density", "program": "our DFT code", "known_error": "In our tests on over 100 crystals, our DFT code's and VASP's mean charges of an element differed by 0.01 e in the median, and by about 0.3 e at most, in perchlorates, where our DFT code's match a calculation with all the electrons."}, "notes": ["A Bader charge is not an oxidation state: in a salt it's usually smaller, and in an alloy it also counts how the atoms share the space.", "Our own script averages the atoms' charges, and gives any maximum of the density on a bond between two like atoms of a non-metal or metalloid to those atoms.", "The values leave out spin–orbit coupling.", "The remaining notes are on the crystal's structure and ground state.", "r²SCAN+rVV10 puts Cu's and Ag's filled d levels too high, so such a compound's gap is typically 0.6 to 1.1 eV too narrow, and can close."], "structure": {"cell": {"a": 12.573, "b": 6.013, "c": 6.137, "beta": 117.71}, "sites": [["Ag", "4c", 0.133, 0, 0.873], ["Al", "4c", 0.129, 0.5251, 0.3892], ["Te", "2a", 0, 0.2886, 0], ["Se", "2b", 0, 0.7369, 0.5], ["Se", "4c", 0.2495, 0.2697, 0.7107]], "relaxed_in": "r²SCAN+rVV10", "starting_structure": "a calculated one from the Open Quantum Materials Database"}, "values": {"mean_charges_e": {"Ag": 0.3, "Al": 2.18, "Te": -1.09, "Se": -1.29}, "mean_basin_volumes_Å3": {"Ag": 23.5, "Al": 6.7, "Te": 41.9, "Se": 34.4}}, "ground_state": {"method": "r²SCAN+rVV10", "program": "our DFT code", "energy_above_hull_meV_per_atom": 29, "magnetic_order": "none"}, "run_times": {"this_property": ["Our DFT code, r²SCAN+rVV10 single point with Bader charges (8 atoms, 200 k-points): 35 s on 4 vCPUs (AMD EPYC)."]}}